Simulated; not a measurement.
{"formula": "SrIn2Se4", "space_group": "Fddd", "property": "point defect", "of": {"defect": "In on Sr's site", "site": ["Sr", "16f", 0.125, 0.3722, 0.125]}, "method": {"name": "DD-RSH-CAM supercell at one k-point, with the atoms held where r²SCAN+rVV10 left them after a search in PBEsol, and corrected for its size", "program": "VASP 6.6.1, with our DFT code for the band gap and the permittivities, and pydefect 0.10.1 for the correction", "known_error": "This sort of defect wasn't checked systematically, but donors' levels deeper than 0.1 eV were 0.4 eV from measured ones on average, and anion vacancies' 0.2 eV."}, "notes": ["Charges from +1 to −1 were calculated, in a supercell of 56 atoms whose images lie 12.9 Å apart. There, at one mean-value k-point, away from Γ, VASP relaxed 14 defect structures with PBEsol, and then, with r²SCAN+rVV10, the best at each charge that the defect held. A relaxation stops, often at its first step in the second functional, once it is predicted to gain under 4 meV more in the first or 8 meV in the second, and that gain is counted. One that runs out of steps may have up to 50 meV left. The size correction (after Kumagai and Oba) uses a static permittivity of 8.7 to 11.7 by axis. Of three sites it is on the one that is lowest at a charge of +1, by 0.02 and 0.10 eV in PBEsol. Its other charges were started only there, and on another site its levels may differ.", "Only the nearest neighbours are listed, so longer bonds may be left out.", "The remaining notes are on the crystal's structure and ground state.", "The gap in r²SCAN+rVV10 is typically 20 to 30% too narrow, by our tests."], "caution": "Some of these results are doubtful; see the notes after them.", "values": {"host_band_gap_eV": 3.02, "stable_charges": [1, 0, -1], "further_charges_may_be_stable": true, "transition_levels": [{"charges": "+1/0", "above_valence_band_eV": 1.19, "below_conduction_band_eV": 1.83}, {"charges": "0/-1", "above_valence_band_eV": 1.55, "below_conduction_band_eV": 1.47}]}, "structure": {"origin_choice": 2, "cell": {"a": 13.551, "b": 21.907, "c": 21.977}, "sites": [["Sr", "8a", 0.125, 0.125, 0.125], ["Sr", "8b", 0.125, 0.125, 0.625], ["Sr", "16f", 0.125, 0.3722, 0.125], ["In", "32h", 0.0883, 0.0001, 0.9458], ["In", "32h", 0.1248, 0.2506, 0.4888], ["Se", "32h", 0.0014, 0.0901, 0.4999], ["Se", "32h", 0.0012, 0.3409, 0.2498], ["Se", "32h", 0.0094, 0.0014, 0.1577], ["Se", "32h", 0.0178, 0.2514, 0.5889]], "relaxed_in": "r²SCAN+rVV10", "starting_structure": "a calculated one from the Materials Project"}, "ground_state": {"method": "r²SCAN+rVV10", "program": "our DFT code", "energy_above_hull_meV_per_atom": 0, "magnetic_order": "none"}, "notes_on_the_results": {"notes": ["VASP then ran DD-RSH-CAM on three of the defect's structures and on the perfect cell, with the atoms held. Those are the states that were stable in r²SCAN or might become so, and the hybrid hasn't tested any other charge. The valence-band top is the perfect cell's highest level, moved by r²SCAN's step from its k-point to the true top, and the gap of 3.0 eV is DD-RSH-CAM's by our DFT code. DD-RSH-CAM's share of exact exchange falls from 100% at short range to 16% at long range, which is the inverse of the crystal's electronic permittivity, and is half way between at 0.4 Å.", "As the Fermi level rises through the gap, the defect's charge seems to go from +1 to 0, then −1. (+1/0) lies 1.19 eV above the valence-band top and 1.83 eV below the conduction-band bottom. (0/−1) lies 1.55 eV above the valence-band top and 1.47 eV below the conduction-band bottom.", "Counting from the valence-band top, the study from r²SCAN+rVV10's energies, in HSE06's gap of 2.6 eV, has (+1/0) at 0.91 eV; (0/−1) at 1.29 eV. That puts (+1/0) 1.64 eV and (0/−1) 1.27 eV below HSE06's conduction-band bottom.", "At a charge of +1, it has 7 Se at 2.84 to 3.29 Å, where Sr had 8 Se at 3.21 to 3.34 Å (of which 1 Se is now 3.93 Å away), and lies 0.5 Å off the site. At a charge of 0, with one unpaired electron and 49% of the atoms' spin on one In, it has 7 Se at 2.99 to 3.55 Å, where Sr had 8 Se at 3.21 to 3.34 Å (of which 1 Se is now 3.75 Å away), and lies 0.4 Å off the site. At a charge of −1, it has 8 Se at 3.22 to 3.42 Å, where Sr had 8 Se at 3.21 to 3.34 Å.", "The study in r²SCAN has these doubts, which the hybrid hasn't tested. A separate search, for the crystal's doping limits, found this defect lower, with a formation energy at the valence-band top of −0.01 eV at a charge of +1, though perhaps on another site. So a stable charge or a level may be missing or wrong here."]}, "run_times": {"this_property": ["Our DFT code, r²SCAN DFPT permittivity and Born charges with their ground state (56 atoms, 16 k-points, further k-points of its own for the field's response): 18 s on one H100 GPU.", "Our DFT code, RPA@r²SCAN dielectric matrix at one q-point with its ground state (56 atoms, 1 k-point, 6,804 empty bands, 100 eV screening cutoff): 13 min on 16 vCPUs (AMD EPYC).", "Our DFT code, DD-RSH-CAM single point (56 atoms, 4 k-points): 8.1 min on 32 vCPUs (AMD EPYC).", "Our DFT code, DD-RSH-CAM's screened stand-in single point with band energies (56 atoms, 4 k-points, bands at 2 k-points): 33 min on 32 vCPUs (Intel Xeon).", "Our DFT code, r²SCAN single point, 2 runs (56 atoms): 53 s (2×2×2 k-mesh) and 74 s (3×3×3 k-mesh) on 4 vCPUs (Intel Xeon 6975P-C).", "Our DFT code, r²SCAN single point with band energies, 3 runs (56 atoms): from 82 s (3×3×3 k-mesh, bands at 4 k-points) to 6.0 min (2×2×2 k-mesh, bands at 12 k-points) on 4 vCPUs, summing to 11 min.", "Our DFT code, HSE06 single point with band energies (56 atoms, 4 k-points, bands at 2 k-points): 10 min on 32 vCPUs (AMD EPYC).", "Our DFT code, r²SCAN DFPT Γ-point phonons, permittivity and Born charges with their ground state (56 atoms, 16 k-points, further k-points of its own for the field's response): 14 min on 16 vCPUs (AMD EPYC).", "pydefect, finite-size charge corrections, 14 runs: 2 to 3 s each on 4 vCPUs (Intel Xeon), summing to 29 s.", "Its runs, timed or not, include those on the perfect crystal, and the semilocal search for the defect's structures."]}}